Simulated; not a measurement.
{"formula": "Ca2LaZn4", "space_group": "Immm", "property": "relaxed structure and formation energy", "method": {"name": "r²SCAN", "program": "dft", "known_error": "On alloys and other crystals with few anions or none in our tests, it missed measured formation enthalpies by 0.05 eV per atom and volumes by 1.5% on average. Its competing phases and elements may have used one too. Put on one zero, their energies agreed within 0.13 meV per atom in nine of ten, but about one magnetic run in fifty ended in another state."}, "notes": ["A learned potential took the relaxation's first steps, and DFT finished it. No distortion of lower symmetry was looked for, except any that an order of spins or orbitals brings, so the crystal may be unstable against one.", "The hull is built from a list of measured and predicted phases of these elements, in the same method. Most of those were relaxed by a learned potential and then loosely by DFT, which in a few left the potential's cell as it was.", "The states at the Fermi level are averaged over about 0.1 eV.", "A label such as Zn1 counts that element's sites, in the structure's order.", "The formation energy is relative to fcc Ca, double hcp La and hcp Zn.", "Our list of phases has no other structure of this formula, so none was compared."], "structure": {"cell": {"a": 3.987, "b": 4.519, "c": 19.298}, "sites": [["Ca", "4i", 0, 0, 0.312], ["La", "2b", 0, 0.5, 0.5], ["Zn", "4i", 0, 0, 0.1346], ["Zn", "4j", 0.5, 0, 0.4337]], "relaxed_in": "r²SCAN", "before_relaxation": {"source": "a calculated one from the Alexandria database", "space_group": "Immm", "cell": {"a": 3.932, "b": 4.559, "c": 19.555}, "sites": [["Ca", "4i", 0, 0, 0.3105], ["La", "2b", 0, 0.5, 0.5], ["Zn", "4i", 0, 0, 0.1363], ["Zn", "4j", 0.5, 0, 0.4334]]}}, "values": {"formation_energy_eV_per_atom": -0.302, "energy_above_hull_meV_per_atom": 18, "cohesive_energy_eV_per_atom": 2.3, "band_gap_eV": 0.0, "states_at_fermi_level_per_eV_per_atom": 0.74, "unenhanced_sommerfeld_coefficient_mJ_per_K2_per_mol_of_atoms": 1.73, "density_g_per_cm3": 4.59, "volume_Å3_per_atom": 24.83, "magnetic_order": "none", "dimensions_of_bonding": 3, "is_polar": false, "nearest_neighbours_Å": {"Zn–Zn": 2.56, "Ca–Zn": 3.08, "La–Zn": 3.27}, "neighbours": {"Ca": "7 Zn (2 at 3.08, 4 at 3.18 and 1 at 3.42 Å) and 4 Ca at 3.85 Å", "La": "12 Zn at 3.27 Å and 2 La at 3.99 Å", "Zn1": "2 Zn at 2.62 Å (119° apart), 5 Ca (4 at 3.18 and 1 at 3.42 Å) and 2 La at 3.27 Å", "Zn2": "3 Zn (1 at 2.56 and 2 at 2.62 Å), 2 Ca at 3.08 Å and 4 La at 3.27 Å"}, "lowest_mixture_of_other_formulas": [{"formula": "CaLaZn2", "space_group": "Fm-3m", "share_of_atoms": 0.571, "formation_energy_eV_per_atom": -0.322, "structure_is_from": "the Materials Project"}, {"formula": "CaZn2", "space_group": "Imma", "share_of_atoms": 0.429, "formation_energy_eV_per_atom": -0.318, "structure_is_from": "the Materials Project"}], "energy_above_that_mixture_meV_per_atom": 18}, "notes_on_the_results": {"notes": ["The relaxed crystal is itself among the listed phases, one from Alexandria.", "No lower state came from starting with parallel spins."]}, "run_times": {"relaxation_and_ground_state": ["The learned potential PET-MAD, first guess at the structure, which DFT may not use (7 atoms): 10 s on 4 vCPUs (AMD EPYC).", "r²SCAN single point, 5 runs (7 atoms): from 7 s (200 k-points, light settings) to 24 s (200 k-points, spin-polarised, light settings) on 4 vCPUs (AMD EPYC), summing to 89 s.", "r²SCAN relaxation (7 atoms, 240 k-points, 6 steps): 11 s on 16 vCPUs (AMD EPYC).", "r²SCAN single point with band energies (7 atoms, 240 k-points, bands at 239 k-points): 12 s on 16 vCPUs (AMD EPYC).", "Together these used 13 vCPU-minutes."]}}